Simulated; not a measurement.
{"formula": "CeEr3S6", "space_group": "P2_1/m", "property": "electric field gradients and quadrupole couplings", "method": {"name": "r²SCAN", "program": "our DFT code", "known_error": "In our tests on 74 crystals, none a known magnet or with a U, 83 quadrupole couplings lay typically 10% from the measured ones, but small ones can be far off, and in four salts with nearly degenerate d orbitals Fe's Mössbauer splittings were mostly 1.6 to 3 times too large."}, "notes": ["The gradients are for atoms at rest. Vzz is the tensor's principal value of largest size. A coupling is the size of eQVzz/h, for the isotope's tabulated quadrupole moment Q (Stone, IAEA, INDC(NDS)-0833, 2021). A site's number counts its element's sites in the structure's order.", "Spin–orbit coupling is left out, which can move the gradients at and beside Ce. In our tests it moved some heavy elements' by next to nothing, and Bi's in Bi₂Se₃ by over half.", "The gradients are those of the magnetic state, whose order, uneven filling of the orbitals or slight distortion can give a site a gradient or an asymmetry that the structure's symmetry forbids. Where it makes a site's atoms differ, the largest is given. An NQR line leaves out the hyperfine field of that order, which would split it.", "Any hyperfine field from the 4f moments of Er is left out.", "The remaining notes are on the crystal's structure and ground state.", "Er is calculated as trivalent, with its 4f electrons held in the core, so their moment and levels are left out. Its PAW file is pslibrary's, regenerated with an added f projector that was set by agreement with VASP.", "r²SCAN leaves the 4f electron of trivalent Ce at the Fermi level, which can make an insulator a metal. A partly filled 4f shell has several states in r²SCAN, and a calculation can end in one that is up to 0.1 eV per atom above the lowest.", "Beside the open 4f shell of trivalent Ce, Eu or Yb, the gap in r²SCAN usually opens at the 4f levels, and was 4 to 8 times too narrow in our tests on five oxides.", "r²SCAN can choose the wrong magnetic order, or give one to a crystal that really has none."], "caution": "Some of these results are doubtful; see the notes after them.", "values": {"sites": {"Ce": {"Vzz_1e21_V_per_m2": null}, "Er1": {"Vzz_1e21_V_per_m2": null}, "Er2": {"Vzz_1e21_V_per_m2": null}, "Er3": {"Vzz_1e21_V_per_m2": null}, "S1": {"Vzz_1e21_V_per_m2": -2.82, "asymmetry": 0.06, "Vzz_axis": "towards a neighbouring Ce", "isotope": "33S", "quadrupole_coupling_size_MHz": 4.73, "highest_NQR_line_MHz": 2.36}, "S2": {"Vzz_1e21_V_per_m2": -0.66, "asymmetry": 0.88, "Vzz_axis": "along b", "isotope": "33S", "quadrupole_coupling_size_MHz": 1.11, "highest_NQR_line_MHz": 0.623}, "S3": {"Vzz_1e21_V_per_m2": 1.03, "asymmetry": 0.18, "Vzz_axis": "at 83° to its shortest bond (to Er)", "isotope": "33S", "quadrupole_coupling_size_MHz": 1.73, "highest_NQR_line_MHz": 0.868}, "S4": {"Vzz_1e21_V_per_m2": -2.04, "asymmetry": 0.37, "Vzz_axis": "along c (towards a neighbouring Er)", "isotope": "33S", "quadrupole_coupling_size_MHz": 3.42, "highest_NQR_line_MHz": 1.75}, "S5": {"Vzz_1e21_V_per_m2": -1.45, "asymmetry": 0.8, "Vzz_axis": "along b", "isotope": "33S", "quadrupole_coupling_size_MHz": 2.43, "highest_NQR_line_MHz": 1.34}, "S6": {"Vzz_1e21_V_per_m2": -3.25, "asymmetry": 0.1, "Vzz_axis": "towards a neighbouring Er", "isotope": "33S", "quadrupole_coupling_size_MHz": 5.45, "highest_NQR_line_MHz": 2.73}}}, "structure": {"cell": {"a": 11.007, "b": 3.965, "c": 11.265, "beta": 108.86}, "sites": [["Ce", "2e", 0.0498, 0.25, 0.1949], ["Er", "2e", 0.1611, 0.25, 0.5872], ["Er", "2e", 0.4429, 0.25, 0.3333], ["Er", "2e", 0.679, 0.25, 0.0012], ["S", "2e", 0.12, 0.25, 0.9633], ["S", "2e", 0.3935, 0.25, 0.5576], ["S", "2e", 0.478, 0.25, 0.1116], ["S", "2e", 0.7318, 0.25, 0.7709], ["S", "2e", 0.8025, 0.25, 0.2511], ["S", "2e", 0.918, 0.25, 0.5922]], "relaxed_in": "r²SCAN", "starting_structure": "a calculated one from the Materials Project"}, "ground_state": {"method": "r²SCAN", "program": "our DFT code", "energy_above_hull_meV_per_atom": 0, "magnetic_order_without_the_4f_moments_of_Er": "ferromagnetic", "kind_of_order_is_decided_in_this_method": false}, "notes_on_the_results": {"notes": ["In 10²¹ V/m², Vzz comes out as −3.35 (asymmetry 0.73) at Ce. That isn't given as a value, since the f shell may be partly filled, and this calculation can't be relied on for which of its orbitals are filled.", "In 10²¹ V/m², Vzz comes out as +5.52 (asymmetry 0.33) at Er1, +6.28 (asymmetry 0.75) at Er2 and −7.72 (asymmetry 0.16) at Er3. That isn't given as a value, since the 4f electrons are frozen as a round shell, which leaves out their own gradient.", "By Löwdin's projections, S1's p orbital along the axis of Vzz holds 1.62 electrons, and the two across it 1.57 each on average; S4's p orbital along the axis of Vzz holds 1.63 electrons, and the two across it 1.58 each on average; S6's p orbital along the axis of Vzz holds 1.64 electrons, and the two across it 1.57 each on average. These counts move charge from anions to cations, so they compare only between sites with like neighbours, and to about 0.03 electron. In our tests an imbalance of under 0.2 electron followed the gradient poorly.", "Where the asymmetry is near 1, Vzz's sign and axis say little.", "The remaining notes are on the crystal's structure and ground state.", "One compound that might be among its lowest competing phases, CeErS₃ (from the Materials Project, space group Pnma, with 60 atoms in its primitive cell), went uncalculated, so the energy above the hull may be too low.", "The magnetic order is undecided, since the lowest states are too close to rank with confidence.", "The gap depends on the order: in r²SCAN and on the same k-points, another state, with opposed spins and no net moment, has a gap that is 0.06 eV wider."]}, "run_times": {"this_property": ["Our DFT code, r²SCAN single point with electric field gradients, with its SCF unconverged (40 atoms, 48 k-points, spin-polarised): 8.5 min on 16 vCPUs (AMD EPYC).", "Our DFT code, r²SCAN single point with electric field gradients (40 atoms, 48 k-points, spin-polarised): 13 min on 32 vCPUs (AMD EPYC).", "Our DFT code, r²SCAN single point, with its SCF unconverged (40 atoms, 48 k-points, spin-polarised): 9.8 min on 16 vCPUs (AMD EPYC).", "Our DFT code, r²SCAN single point (40 atoms, 48 k-points, spin-polarised): 14 min on 32 vCPUs (AMD EPYC).", "Together these used 19 vCPU-hours."]}}